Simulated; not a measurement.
{"formula": "Rb2KPaSe4", "space_group": "P2/m", "property": "relaxed structure and formation energy", "method": {"name": "r²SCAN+rVV10", "program": "dft", "known_error": "On compounds of Pa to Cm in our tests, with or without rVV10, it missed over 50 measured formation enthalpies by 0.07 to 0.08 eV per atom and 147 volumes by 2.2% on average. Its competing phases and elements may have used any of our builds. Put on one zero, their energies agreed within 0.13 meV per atom in nine of ten, but about one magnetic run in fifty ended in another state."}, "notes": ["A learned potential took the relaxation's first steps, and DFT finished it. No distortion of lower symmetry was looked for, except any that an order of spins or orbitals brings, so the crystal may be unstable against one.", "The values with spin–orbit coupling rest on a further run, with no atom moved. All the others leave it out. With Pa to Cm we haven't tested the coupling's effect on the formation energy against measurement, and it can differ much between functionals and between programs.", "The hull is built from a list of measured and predicted phases of these elements, in the same method. Most of those were relaxed by a learned potential and then loosely by DFT, which in a few left the potential's cell as it was.", "In our tests the cohesive energies of Th to Cm missed by up to 1 eV per atom.", "A label such as Rb1 counts that element's sites, in the structure's order.", "The formation energy is relative to bcc Rb, bcc K, tetragonal Pa and trigonal Se.", "Our list of phases has no other structure of this formula, so none was compared.", "Few compounds of Pa have been made, so a missing competing phase is likelier than usual.", "Protactinium has no stable isotope, so this crystal is radioactive.", "The gap in r²SCAN+rVV10 is typically 20 to 30% too narrow, by our tests.", "With spin–orbit coupling a gap in r²SCAN+rVV10 is usually too narrow, so it needn't be nearer the real one than the gap without."], "values": {"formation_energy_eV_per_atom": -1.57, "energy_above_hull_meV_per_atom": 27, "cohesive_energy_eV_per_atom": 4.1, "band_gap_eV": 1.38, "gap_is_direct": false, "least_direct_gap_eV": 1.49, "density_g_per_cm3": 4.71, "volume_Å3_per_atom": 33.38, "magnetic_order": "none", "formation_energy_with_spin_orbit_eV_per_atom": -1.578, "band_gap_with_spin_orbit_eV": 1.12, "least_direct_gap_with_spin_orbit_eV": 1.31, "dimensions_of_bonding": 3, "is_polar": false, "nearest_neighbours_Å": {"Pa–Se": 2.69, "K–Se": 3.21, "Rb–Se": 3.32}, "neighbours": {"Rb1": "6 Se (4 at 3.59 and 2 at 3.78 Å) [RbSe₆ octahedron, angles 75 to 105°]", "Rb2": "6 Se at 3.32 Å", "K": "6 Se at 3.21 Å [KSe₆ octahedron, angles 75 to 105°]", "Pa": "6 Se (2 at 2.69 and 4 at 2.88 Å) [PaSe₆ octahedron, angles 82 to 98°]", "Se1": "1 Pa at 2.69 Å, 2 K at 3.21 Å and 3 Rb (2 at 3.32 and 1 at 3.78 Å)", "Se2": "2 Pa at 2.88 Å (98° apart), 1 K at 3.21 Å and 3 Rb (1 at 3.32 and 2 at 3.59 Å)"}, "lowest_mixture_of_other_formulas": [{"formula": "Rb3PaSe4", "space_group": "P2/c", "share_of_atoms": 0.667, "formation_energy_eV_per_atom": -1.59, "structure_is_by_analogy": true}, {"formula": "K3PaSe4", "space_group": "P2/c", "share_of_atoms": 0.333, "formation_energy_eV_per_atom": -1.612, "structure_is_by_analogy": true}], "energy_above_that_mixture_meV_per_atom": 27}, "structure": {"cell": {"a": 7.877, "b": 4.364, "c": 8.149, "beta": 107.56}, "sites": [["Rb", "1a", 0, 0, 0], ["Rb", "1e", 0.5, 0.5, 0], ["K", "1f", 0, 0.5, 0.5], ["Pa", "1g", 0.5, 0, 0.5], ["Se", "2m", 0.286, 0, 0.7016], ["Se", "2n", 0.2985, 0.5, 0.3043]], "relaxed_in": "r²SCAN+rVV10", "before_relaxation": {"source": "a calculated one from the Alexandria database", "space_group": "P2/m", "cell": {"a": 8.033, "b": 4.429, "c": 8.27, "beta": 108.07}, "sites": [["Rb", "1a", 0, 0, 0], ["Rb", "1e", 0.5, 0.5, 0], ["K", "1f", 0, 0.5, 0.5], ["Pa", "1g", 0.5, 0, 0.5], ["Se", "2m", 0.2896, 0, 0.6988], ["Se", "2n", 0.3015, 0.5, 0.3066]]}}, "notes_on_the_results": {"notes": ["Through its 6 Se, Pa shares edges with 2 Pa. That count leaves out Rb and K.", "No moments survive from a start with parallel spins.", "The band gap is indirect, from the zone-boundary point k = (0.5, 0, −0.5) to the zone-boundary point k = (0.5, 0.5, 0). The least direct gap lies at the zone-boundary point k = (0.5, 0, −0.5). Here k is in the reciprocal axes of the conventional cell."]}, "run_times": {"relaxation_and_ground_state": ["The learned potential PET-MAD, first guess at the structure, which DFT may not use (8 atoms): 12 s on 4 vCPUs (AMD EPYC).", "r²SCAN+rVV10 single point, 3 runs (8 atoms): from 9 s (32 k-points) to 18 s (36 k-points, spin-polarised) on 4 vCPUs (Intel Xeon), summing to 44 s.", "r²SCAN+rVV10 relaxation (8 atoms, 36 k-points, 6 steps): 21 s on 4 vCPUs (Intel Xeon).", "r²SCAN+rVV10 single point with band energies (8 atoms, 36 k-points, bands at 97 k-points): 10 s on 16 vCPUs (Intel Xeon).", "r²SCAN+rVV10 single point with band energies, 2 runs (8 atoms, 36 k-points): 13 s (bands at 22 k-points) and 18 s (bands at 38 k-points) on 4 vCPUs (Intel Xeon).", "r²SCAN+rVV10+SOC single point with band energies, 2 runs (8 atoms, 32 k-points): 6 s (bands at 13 k-points) and 6 s (with a search for the band edges over many further k-points) on 16 vCPUs (AMD EPYC).", "Together these used 13 vCPU-minutes."]}}